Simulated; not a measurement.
{"formula": "Li2TlInTe4", "space_group": "I-4", "property": "effective masses", "method": {"name": "r²SCAN+rVV10 without spin–orbit coupling or phonons, as the bare bands' conductivity masses, averaged over each edge's carriers at 300 K", "program": "The DFT code and BoltzTraP2 26.3.1", "known_error": "Without spin–orbit coupling, masses in compounds of Tl, Pb, Bi, Po or At can be far off, and in our tests on two lead chalcogenides were about four times the measured ones or more."}, "notes": ["A carrier's mass is the harmonic mean over directions.", "The distance to the next band is the least at one k-point, among the states within 0.1 eV of the edge.", "Spin–orbit coupling on its heavy atoms can change the masses markedly.", "Coordinates of k are in the reciprocal axes of the conventional cell.", "The remaining notes are on the crystal's structure and ground state.", "The gap in r²SCAN+rVV10 is typically 20 to 30% too narrow, by our tests.", "With spin–orbit coupling a gap in r²SCAN+rVV10 is usually too narrow, so it needn't be nearer the real one than the gap without."], "structure": {"cell": {"a": 6.456, "c": 12.732}, "sites": [["Li", "2a", 0, 0, 0], ["Li", "2c", 0, 0.5, 0.25], ["Tl", "2b", 0, 0, 0.5], ["In", "2d", 0, 0.5, 0.75], ["Te", "8g", 0.2376, 0.2451, 0.1272]], "relaxed_in": "r²SCAN+rVV10", "starting_structure": "a calculated one from the Open Quantum Materials Database"}, "values": {"electron_mass_mₑ": 0.47, "electron_masses_by_direction_mₑ": {"in the ab plane": 0.39, "along c": 0.79}, "electron_density_of_states_mass_mₑ": 0.78, "effective_density_of_conduction_states_at_300_K_per_cm3": 1.7e+19, "conduction_bottom_at": "zone-boundary point k = (0.5, 0.5, 0)", "distance_to_the_next_conduction_band_eV": 0.85, "hole_mass_mₑ": 0.71, "hole_masses_by_direction_mₑ": {"in the ab plane": 0.72, "along c": 0.69}, "hole_density_of_states_mass_mₑ": 1.0, "effective_density_of_valence_states_at_300_K_per_cm3": 2.6e+19, "valence_top_at": "Γ", "distance_to_the_next_valence_band_eV": 0.01}, "ground_state": {"method": "r²SCAN+rVV10", "program": "dft", "energy_above_hull_meV_per_atom": 49, "magnetic_order": "none"}, "run_times": {"this_property": ["r²SCAN+rVV10 single point with band energies (8 atoms, 32 k-points, bands at 34 k-points): 15 s on 4 vCPUs (Intel Xeon).", "r²SCAN+rVV10 single point with band energies, 5 runs (8 atoms, 32 k-points): from 10 s (bands at 219 k-points) to 30 s (bands at 320 k-points) on 16 vCPUs, summing to 2.0 min.", "BoltzTraP2, band interpolation and Boltzmann transport (8 atoms, 4 bands, 735 irreducible k-points): 17 s on 4 vCPUs (AMD EPYC).", "Together these used 35 vCPU-minutes."]}}